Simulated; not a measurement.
{"formula": "BaMg4Mn6O15", "space_group": "Im-3m", "property": "magnetocrystalline anisotropy and orbital moments", "method": {"name": "r²SCAN with spin–orbit coupling, by second variation with a local stand-in for r²SCAN's exchange–correlation kernel in the spins' response", "program": "dft", "known_error": "On 20 ferromagnetic metals in our tests, given their measured structures and orders, it had the measured easy direction for 15 and the anisotropy constant within a factor of two for 10, but another order can reverse its sign."}, "notes": ["The finest k-mesh has 1,400 points, with 158 empty bands and a smearing of 0.1 eV.", "By its cubic symmetry the crystal has no anisotropy of second order.", "An element's sites are numbered as they come in the structure.", "The remaining notes are on the crystal's structure and ground state.", "r²SCAN+U can choose the wrong magnetic order, or give one to a crystal that really has none."], "caution": "The crystal's structure or ground state is in some doubt; see the notes after the results.", "structure": {"cell": {"a": 8.273}, "sites": [["Ba", "2a", 0, 0, 0], ["Mg", "8c", 0.25, 0.25, 0.25], ["Mn", "12d", 0.25, 0, 0.5], ["O", "6b", 0, 0.5, 0.5], ["O", "24h", 0, 0.266, 0.266]], "relaxed_in": "r²SCAN+U (U = 1.7 eV on Mn)", "starting_structure": "a guess, made by putting other elements into another crystal's structure, and relaxing or resizing it with learned potentials"}, "values": {"anisotropy_constant_MJ_per_m3": null}, "ground_state": {"method": "r²SCAN+U", "program": "dft", "energy_above_hull_meV_per_atom": 2, "magnetic_order": "ferromagnetic"}, "notes_on_the_results": {"notes": ["The cell in which it was calculated lacks the crystal's cubic symmetry, so the constant below is only that cell's error, and isn't given as a value.", "None of the figures below is given as a value, since it is an oxide or a halide that comes out as a metal, which is often false and then spoils the anisotropy.", "Spin–orbit coupling is added to the collinear state by second variation. In r²SCAN the spin moments within atomic spheres are Mn 3.12, O1 0.12 μB. This calculation leaves out the U, so its moments and gap differ from the ground state's. The net spin moment gives μ₀M = 0.91 T.", "The spins come out lying in the plane at right angles to [1 −1 −1]. Along [1 −1 −1] they cost 0.0000 meV per magnetic atom more, so K = −0.0002 MJ/m³, to within about 0.0007 from the k-points and their smearing.", "Orbital moments within atomic spheres, in second variation, with the spins along [1 −1 −1] and then along [110], and positive where parallel to the atom's spin: Mn −0.012 and −0.012 μB.", "The remaining notes are on the crystal's structure and ground state.", "The crystal's relaxation began in space group R32 with 26 atoms in the primitive cell, and ended within 0.03 Å of the higher symmetry of space group Im-3m.", "The crystal comes out as a metal with its U, which suits insulators: a U favours moments, and an order of charges or orbitals that would open a gap can be missed."]}, "run_times": {"this_property": ["r²SCAN single point with force-theorem magnetic anisotropy, 2 runs (26 atoms, 175 k-points, spin-polarised): 1.8 min and 6.2 min (1,400-point k-mesh for the non-self-consistent bands) on 16 vCPUs (AMD EPYC).", "pymatgen, Ewald sums of magnetic dipoles: 1 s on 4 vCPUs (AMD EPYC).", "Together these used 2.1 vCPU-hours."]}}